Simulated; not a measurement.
{"material": "amorphous BaO on GaN", "family": "amorphous insulators on GaN and silicon carbide", "design": {"channel": "GaN", "host": "Ba", "guest": null, "share": 0.5, "nitrogen": 0}, "what": "one cell of amorphous BaO", "formula": "Ba44O44", "method": "Quenched from the melt with the learned potential PET-MAD, which also gave the vibrations, and relaxed with its cell in r²SCAN (our DFT code). The gap with vibrations is from one snapshot, so its difference from the gap at rest is noisy. A gap is at Γ. It passes over one filled level for every 20 anions, and up to as many empty ones that are spread over fewer than ten atoms. The optical permittivity is from r²SCAN in VASP.", "check_against_measurements": {"summary": "Barriers for holes were compared with 18 photoemission values from three groups, mostly of simple oxides on GaN. A change of insulator within one group's values was 0.63 eV off, against 1.03 eV for predicting no change, but among the metal oxides alone it was hardly better than predicting no change. Barriers for electrons failed the same check (1.6 eV off, no better than no change), and oxynitrides, the interface's own dipole and the other properties are unchecked.", "properties": {"barrier for holes": {"bar": "missed, with an error in a change of 0.63 eV, where 0.5 was allowed and predicting no change gives 1.03", "least_change_taken_as_resolved": "0.65 eV"}}, "failed": {"barrier for electrons": "an error in a change of 1.63 eV, against a bar of 0.50 and 1.60 for predicting no change"}}, "known_limit": "Against 12 measured cases on GaN and SiC, ten of this method's conduction edges were within about 0.8 eV, as often high as low. MgO's was about 3 eV too low, and that of an oxide of Al and Ti 1.5 eV too high. So a change in the barrier for electrons between insulators was no better than predicting none.", "caveats": ["By our own rule, a cell is partly crystallised if its cations' strongest Bragg peak is over half a perfect crystal's. Glassy ones have 0.15 to 0.4 of it, and some lie between.", "The hybrid's gaps of these glasses can miss those of real films by about 2 eV either way. Silica's is 9.9 eV against a measured 8.9 (Afanas'ev and Stesmans, 2000), and MgO's barriers on GaN are 2.3 eV for holes and 0.1 for electrons, against a measured 1.2 and 2.8 (Supardan and colleagues, 2019)."], "quench_ps": 13.8, "partly_crystallised": false, "gap_ev": {"r2scan": 2.125, "hse06": 2.964, "dielectric_dependent_pbe0": 3.874, "dielectric_dependent_pbe0_with_vibrations": 3.733}, "cations": {"Ba": {"anions_around": 4.591, "median_bond_angstrom": 2.637}}, "largest_force_left_ev_angstrom": 0.176, "structure_from_learned_potential": {"lattice_angstrom": [[13.47, 0.0, 0.0], [0.0, 13.47, 0.0], [0.0, 0.0, 13.47]], "sites_fractional": [["Ba", 0.6303, 0.1844, 0.3873], ["O", 0.8191, 0.7637, 0.6679], ["O", 0.8981, 0.4939, 0.3896], ["Ba", 0.5121, 0.4293, 0.6282], ["O", 0.9973, 0.144, 0.4], ["Ba", 0.8741, 0.5999, 0.2444], ["O", 0.778, 0.1667, 0.2713], ["O", 0.1436, 0.6951, 0.0977], ["Ba", 0.8982, 0.7324, 0.4535], ["Ba", 0.3854, 0.2182, 0.2802], ["O", 0.431, 0.3131, 0.4958], ["Ba", 0.8789, 0.3029, 0.3439], ["O", 0.4068, 0.0756, 0.399], ["Ba", 0.5605, 0.3804, 0.1186], ["O", 0.2196, 0.7789, 0.6506], ["Ba", 0.0096, 0.7751, 0.6987], ["Ba", 0.159, 0.7524, 0.4594], ["O", 0.2174, 0.0507, 0.8863], ["Ba", 0.5557, 0.8972, 0.7732], ["Ba", 0.3541, 0.1598, 0.5603], ["O", 0.1482, 0.9408, 0.3223], ["O", 0.3605, 0.8732, 0.1097], ["O", 0.5896, 0.6953, 0.1884], ["O", 0.3908, 0.5569, 0.6994], ["O", 0.4555, 0.4724, 0.2418], ["Ba", 0.0932, 0.1033, 0.2213], ["O", 0.8495, 0.4759, 0.9065], ["Ba", 0.3266, 0.9487, 0.2762], ["O", 0.1754, 0.1313, 0.6367], ["O", 0.8707, 0.0871, 0.7162], ["O", 0.6692, 0.9341, 0.1273], ["Ba", 0.4899, 0.5915, 0.8615], ["O", 0.0588, 0.6204, 0.8066], ["Ba", 0.6602, 0.6761, 0.5907], ["Ba", 0.8642, 0.3764, 0.0654], ["Ba", 0.8073, 0.9528, 0.6086], ["O", 0.7232, 0.667, 0.4153], ["O", 0.5451, 0.2095, 0.2015], ["Ba", 0.1953, 0.2058, 0.8037], ["Ba", 0.5218, 0.9555, 0.5019], ["O", 0.2468, 0.5921, 0.4676], ["Ba", 0.1021, 0.017, 0.4894], ["Ba", 0.6377, 0.5144, 0.3445], ["Ba", 0.6856, 0.6057, 0.0507], ["O", 0.9667, 0.899, 0.5233], ["O", 0.4091, 0.8978, 0.8804], ["Ba", 0.1991, 0.5968, 0.6868], ["Ba", 0.9843, 0.2021, 0.6198], ["Ba", 0.8352, 0.8798, 0.0752], ["O", 0.7211, 0.3372, 0.4384], ["Ba", 0.1474, 0.5582, 0.212], ["Ba", 0.9134, 0.1294, 0.8858], ["Ba", 0.3971, 0.6864, 0.5703], ["O", 0.9685, 0.996, 0.1489], ["O", 0.9984, 0.4949, 0.1374], ["Ba", 0.3692, 0.4609, 0.4074], ["O", 0.5944, 0.4605, 0.9491], ["Ba", 0.675, 0.8205, 0.2976], ["Ba", 0.0023, 0.6184, 0.9862], ["Ba", 0.7073, 0.3701, 0.8449], ["Ba", 0.9828, 0.4409, 0.7798], ["Ba", 0.3473, 0.0388, 0.0101], ["Ba", 0.2741, 0.7725, 0.981], ["Ba", 0.287, 0.9449, 0.7387], ["O", 0.7794, 0.2292, 0.9709], ["O", 0.6814, 0.5078, 0.7015], ["Ba", 0.7768, 0.6578, 0.8224], ["Ba", 0.6896, 0.1248, 0.1154], ["O", 0.4428, 0.0226, 0.6555], ["Ba", 0.799, 0.4593, 0.5488], ["O", 0.2803, 0.1003, 0.1824], ["O", 0.4113, 0.6587, 0.0156], ["O", 0.732, 0.4628, 0.1693], ["O", 0.6165, 0.7344, 0.8755], ["Ba", 0.5361, 0.8295, 0.0344], ["Ba", 0.8647, 0.0129, 0.3334], ["O", 0.843, 0.7062, 0.0076], ["O", 0.0508, 0.6674, 0.3252], ["O", 0.856, 0.8114, 0.2603], ["Ba", 0.4167, 0.6496, 0.1926], ["O", 0.6993, 0.997, 0.4498], ["O", 0.0369, 0.6504, 0.5658], ["Ba", 0.0509, 0.8261, 0.2088], ["Ba", 0.0606, 0.497, 0.471], ["O", 0.5348, 0.8064, 0.6143], ["O", 0.9617, 0.3879, 0.6011], ["O", 0.0223, 0.2579, 0.8109], ["O", 0.5135, 0.5507, 0.4918]]}, "structure_after_r2scan": {"lattice_angstrom": [[14.804, 0.737, -0.523], [0.737, 11.152, 0.624], [-0.523, 0.624, 13.462]], "sites_fractional": [["Ba", 0.6244, 0.2046, 0.3869], ["O", 0.8053, 0.7545, 0.6379], ["O", 0.8952, 0.5109, 0.3979], ["Ba", 0.5205, 0.4431, 0.6144], ["O", 0.0447, 0.1955, 0.3871], ["Ba", 0.9116, 0.6028, 0.2229], ["O", 0.7687, 0.1154, 0.3071], ["O", 0.1696, 0.68, 0.0733], ["Ba", 0.8797, 0.717, 0.4628], ["Ba", 0.398, 0.246, 0.2698], ["O", 0.4426, 0.2934, 0.4564], ["Ba", 0.8479, 0.3134, 0.3466], ["O", 0.3251, 0.0123, 0.49], ["Ba", 0.4945, 0.43, 0.0606], ["O", 0.2063, 0.7809, 0.6231], ["Ba", 0.0256, 0.7845, 0.6842], ["Ba", 0.1251, 0.6933, 0.4512], ["O", 0.211, 0.9885, 0.9006], ["Ba", 0.5581, 0.978, 0.8118], ["Ba", 0.2928, 0.2445, 0.5643], ["O", 0.1618, 0.8924, 0.331], ["O", 0.3972, 0.8723, 0.1565], ["O", 0.5624, 0.6013, 0.1364], ["O", 0.3998, 0.5735, 0.6814], ["O", 0.3515, 0.4648, 0.2308], ["Ba", 0.1058, 0.176, 0.2088], ["O", 0.8598, 0.4768, 0.8831], ["Ba", 0.3211, 0.9418, 0.3073], ["O", 0.1731, 0.1521, 0.6616], ["O", 0.9234, 0.9694, 0.7484], ["O", 0.6658, 0.9585, 0.1247], ["Ba", 0.4986, 0.6583, 0.8254], ["O", 0.0995, 0.6099, 0.8222], ["Ba", 0.631, 0.7492, 0.5741], ["Ba", 0.9092, 0.3, 0.0442], ["Ba", 0.8108, 0.9714, 0.5951], ["O", 0.7034, 0.697, 0.4182], ["O", 0.5459, 0.2546, 0.2001], ["Ba", 0.1781, 0.201, 0.8387], ["Ba", 0.4832, 0.0611, 0.5515], ["O", 0.2255, 0.4785, 0.5131], ["Ba", 0.1476, 0.0061, 0.4921], ["Ba", 0.6039, 0.5672, 0.3349], ["Ba", 0.7162, 0.5624, 0.0524], ["O", 0.9679, 0.9198, 0.5099], ["O", 0.4394, 0.9373, 0.9096], ["Ba", 0.2304, 0.557, 0.6898], ["Ba", 0.9987, 0.1359, 0.647], ["Ba", 0.8232, 0.9175, 0.0756], ["O", 0.6955, 0.3761, 0.4356], ["Ba", 0.1739, 0.4881, 0.1927], ["Ba", 0.9581, 0.0508, 0.9101], ["Ba", 0.3757, 0.7662, 0.5628], ["O", 0.9897, 0.0487, 0.1282], ["O", 0.0561, 0.3861, 0.1008], ["Ba", 0.3621, 0.5052, 0.4111], ["O", 0.6403, 0.3949, 0.9797], ["Ba", 0.6978, 0.9078, 0.312], ["Ba", 0.0115, 0.5815, 0.9787], ["Ba", 0.7319, 0.3463, 0.8394], ["Ba", 0.9771, 0.4508, 0.7465], ["Ba", 0.3347, 0.0349, 0.0311], ["Ba", 0.2179, 0.7397, 0.9054], ["Ba", 0.3201, 0.9694, 0.7457], ["O", 0.8068, 0.151, 0.9581], ["O", 0.6554, 0.5219, 0.6964], ["Ba", 0.7853, 0.6981, 0.8264], ["Ba", 0.6916, 0.1915, 0.1167], ["O", 0.4135, 0.1395, 0.7018], ["Ba", 0.7804, 0.4804, 0.5552], ["O", 0.2749, 0.1285, 0.193], ["O", 0.3751, 0.6213, 0.9498], ["O", 0.819, 0.4036, 0.1685], ["O", 0.636, 0.7645, 0.8952], ["Ba", 0.5505, 0.8294, 0.062], ["Ba", 0.9355, 0.0127, 0.3225], ["O", 0.8717, 0.7103, 0.0232], ["O", 0.0746, 0.6222, 0.2854], ["O", 0.8668, 0.8273, 0.2669], ["Ba", 0.363, 0.6661, 0.1252], ["O", 0.6436, 0.986, 0.5024], ["O", 0.0245, 0.6013, 0.581], ["Ba", 0.0823, 0.8293, 0.1767], ["Ba", 0.0446, 0.4067, 0.4793], ["O", 0.4811, 0.8525, 0.6821], ["O", 0.9227, 0.3388, 0.603], ["O", 0.0182, 0.2283, 0.8217], ["O", 0.4919, 0.6206, 0.4719]]}, "run_times": ["r²SCAN and HSE06 on the channel's crystal in our DFT code (4 atoms): 11 s on 16 vCPUs (Intel Xeon).", "melt, quench and vibrations of the glass with PET-MAD, 6 runs (88 atoms): 935 to 1,506 s each on 4 vCPUs (AMD EPYC).", "r²SCAN relaxation of the glass in our DFT code, 6 runs (88 atoms): 201 to 2,735 s each on 16 vCPUs (AMD EPYC, Intel Xeon).", "levels of the glass in our DFT code, once with HSE06 and twice with dielectric-dependent PBE0, 6 runs (88 atoms): 299 to 526 s each on 16 vCPUs (AMD EPYC, Intel Xeon).", "melt and quench of the insulator on the channel with PET-MAD, 10 runs (271 atoms): 579 to 2,046 s each on 16 vCPUs (AMD EPYC, Intel Xeon).", "r²SCAN relaxation of the stack in our DFT code, 10 runs (361 atoms): 545 to 1,443 s each on 16 vCPUs (AMD EPYC, Intel Xeon)."]}